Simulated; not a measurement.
{"formula": "Na3CrNp2S6", "space_group": "C2/m", "property": "relaxed structure and formation energy", "method": {"name": "r²SCAN", "program": "dft", "known_error": "On compounds of Pa to Cm in our tests, with or without rVV10, it missed over 50 measured formation enthalpies by 0.07 to 0.08 eV per atom and 147 volumes by 2.2% on average."}, "notes": ["A learned potential took the relaxation's first steps, and DFT finished it. No distortion of lower symmetry was looked for, except any that an order of spins or orbitals brings, so the crystal may be unstable against one.", "The values with spin–orbit coupling rest on a further run, with no atom moved and the spins started along c. All the others leave it out. With Pa to Cm we haven't tested the coupling's effect on the formation energy against measurement, and it can differ much between functionals and between programs.", "The hull is built from a list of measured and predicted phases of these elements, in the same method. Most of those were relaxed by a learned potential and then loosely by DFT, which in a few left the potential's cell as it was.", "In our tests the cohesive energies of 22 transition metals missed by 0.4 eV per atom on average, and a compound carries its elements' errors in proportion.", "In our tests the cohesive energies of Th to Cm missed by up to 1 eV per atom.", "A label such as Na1 counts that element's sites, in the structure's order.", "The formation energy is relative to bcc Na, antiferromagnetic bcc Cr, α-Np and orthorhombic S₈.", "Our list of phases has no other structure of this formula, so none was compared.", "A partly filled 5f shell has several states in r²SCAN, and a calculation can end in one that is up to 0.1 eV per atom above the lowest, with another gap and another ranking of the magnetic orders.", "The moments on neptunium are the spins alone, without the orbital moment, which opposes the spin and is usually as large or larger. The real moments on neptunium, and their order, may be quite different, or they may vanish.", "Neptunium has no stable isotope, so this crystal is radioactive.", "Its two gaps alone don't show whether spin–orbit coupling has inverted the bands.", "With spin–orbit coupling a gap in r²SCAN is usually too narrow, unless the bands are inverted, so it needn't be nearer the real one than the gap without.", "r²SCAN can choose the wrong magnetic order, or give one to a crystal that really has none."], "caution": "Some of these results are doubtful; see the notes after them.", "values": {"formation_energy_eV_per_atom": -1.653, "energy_above_hull_meV_per_atom": 55, "cohesive_energy_eV_per_atom": 4.42, "band_gap_eV": 0.21, "gap_is_direct": false, "least_direct_gap_eV": 0.33, "density_g_per_cm3": 4.91, "volume_Å3_per_atom": 22.18, "magnetic_order": "ferromagnetic", "kind_of_order_is_decided_in_this_method": false, "net_moment_μB_per_formula_unit": 11.0, "formation_energy_with_spin_orbit_eV_per_atom": -1.625, "band_gap_with_spin_orbit_eV": 0.07, "dimensions_of_bonding": 3, "is_polar": false, "nearest_neighbours_Å": {"Cr–S": 2.51, "Np–S": 2.77, "Na–S": 2.84}, "neighbours": {"Na1": "6 S (4 at 2.84 and 2 at 3.12 Å) [NaS₆ octahedron, uneven bonds, angles 78 to 102°]", "Na2": "6 S (2 at 2.84, 2 at 2.85 and 2 at 3.08 Å) [NaS₆ octahedron, angles 79 to 98°]", "Cr": "6 S (2 at 2.51 and 4 at 2.56 Å) [CrS₆ octahedron]", "Np": "6 S (2 at 2.77, 2 at 2.80 and 2 at 2.81 Å) [NpS₆ octahedron, angles 79 to 95°]", "S1": "1 Cr at 2.51 Å, 2 Np at 2.81 Å and 3 Na (2 at 2.84 and 1 at 3.12 Å)", "S2": "1 Cr at 2.56 Å, 2 Np at 2.77 and 2.80 Å and 3 Na (1 at 2.84, 1 at 2.85 and 1 at 3.08 Å)"}, "shortest_distances_of_other_pairs_Å": {"Na–Na": 3.83, "Cr–Np": 3.87, "Np–Np": 3.91, "Na–Cr": 3.98}, "lowest_mixture_of_other_formulas": [{"formula": "NaNpS2", "space_group": "R-3m", "share_of_atoms": 0.667, "formation_energy_eV_per_atom": -1.927, "structure_is_from": "OQMD"}, {"formula": "NaCrS2", "space_group": "R-3m", "share_of_atoms": 0.333, "formation_energy_eV_per_atom": -1.269, "structure_is_from": "the Materials Project"}], "energy_above_that_mixture_meV_per_atom": 55}, "structure": {"cell": {"a": 6.865, "b": 11.73, "c": 6.982, "beta": 108.8}, "sites": [["Na", "2a", 0, 0, 0], ["Na", "4g", 0, 0.3368, 0], ["Cr", "2d", 0, 0.5, 0.5], ["Np", "4h", 0, 0.1701, 0.5], ["S", "4i", 0.2704, 0, 0.716], ["S", "8j", 0.2297, 0.3472, 0.7249]], "relaxed_in": "r²SCAN", "before_relaxation": {"source": "a calculated one from the Alexandria database", "space_group": "C2/m", "cell": {"a": 6.713, "b": 11.636, "c": 7.026, "beta": 108.55}, "sites": [["Na", "2a", 0, 0, 0], ["Na", "4g", 0, 0.334, 0], ["Cr", "2d", 0, 0.5, 0.5], ["Np", "4h", 0, 0.1668, 0.5], ["S", "4i", 0.2546, 0, 0.7191], ["S", "8j", 0.2335, 0.3403, 0.7213]]}}, "notes_on_the_results": {"notes": ["Through its 6 S, each Na shares edges with 6 Na, 2 Cr and 4 Np, and corners with 2 Cr and 4 Np. Through its 6 S, Cr shares edges with 6 Na and 6 Np, and corners with 6 Na. Through its 6 S, Np shares edges with 6 Na, 3 Cr and 3 Np, and corners with 6 Na.", "The magnetic order is undecided, since an order that lay near or below parallel spins in rougher runs has no final run on this structure.", "The band gap is indirect, from Γ to a point near k = (0.71, 0.03, −0.26). Both edges of the gap belong to the majority spin. The least direct gap within one spin lies at a point near k = (0.65, 0, −0.19). r²SCAN puts the filled 5f levels of neptunium too high and the empty ones too low, so the real gap may be much wider than r²SCAN's. Here k is in the reciprocal axes of the conventional cell."]}, "run_times": {"relaxation_and_ground_state": ["The learned potential PET-OMat, first guess at the structure, which DFT may not use (12 atoms): 8 s on 4 vCPUs (AMD EPYC).", "r²SCAN single point (12 atoms, 36 k-points, spin-polarised): 87 s on 4 vCPUs (Intel Xeon).", "r²SCAN single point, 26 runs (spin-polarised): from 24 s (24 atoms, 80 k-points, light settings) to 17 min (24 atoms, 90 k-points, light settings) on 16 vCPUs, summing to 91 min.", "r²SCAN relaxation, 4 runs (spin-polarised): from 5.6 min (12 atoms, 180 k-points, 9 steps) to 37 min (24 atoms, 90 k-points, 6 steps) on 16 vCPUs (Intel Xeon), summing to 64 min.", "r²SCAN relaxation, 3 runs (24 atoms, spin-polarised): from 22 min (90 k-points, 2 steps) to 32 min (48 k-points, 6 steps) on 32 vCPUs (Intel Xeon), summing to 84 min.", "r²SCAN relaxation, with its SCF unconverged, 3 runs (24 atoms, spin-polarised): from 4.2 min (48 k-points) to 28 min (90 k-points, 2 steps) on 16 vCPUs (Intel Xeon), summing to 49 min.", "r²SCAN single point with band energies, 4 runs (12 atoms, spin-polarised): from 26 s (48 k-points, bands at 18 k-points) to 2.0 min (180 k-points, bands at 30 k-points) on 16 vCPUs, summing to 6.0 min.", "r²SCAN+SOC single point with band energies, 2 runs (12 atoms, 48 k-points): 12 min (bands at 18 k-points) and 21 min (with a search for the band edges over many further k-points) on 16 vCPUs (Intel Xeon).", "Together these used 110 vCPU-hours."]}}